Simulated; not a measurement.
{"formula": "Bi2WO6", "space_group": "Pca2_1", "property": "a calculation that gave no result", "of": "the paramagnet's gap, local moments and mass enhancement, from its d electrons' repulsion", "method": {"name": "DFT+DMFT, starting from the crystal as relaxed in r²SCAN", "program": "Quantum ESPRESSO 7.5", "settings": {"double_counting": "following", "bands": "pbesol", "kelvin": 600, "anion_u": true}, "in_general": "Dynamical mean-field theory solves open d shells' density–density repulsion by quantum Monte Carlo, without magnetic order, spin–orbit coupling or correlations between atoms. It starts from DFT, with a fixed U lowering anions' p levels. U is from linear response (±0.5 eV), and J 70% of the atom's. Gaps are mostly within 1 eV of measurement (Fe₂O₃'s is nearly doubled), γ within about threefold. Some Mott insulators stay metallic. This calculation starts from PBEsol's bands. In our tests its gaps on r²SCAN's and PBEsol's bands differed by up to about 0.8 eV, either way. On r²SCAN's its γ was lower in 9 of 10 metals, typically by 15%, and so further below measurement in 8. On r²SCAN's bands over a third of the high-spin oxides of Mn, Fe and Co didn't settle, and so got no values. On PBEsol's, the fluoride MnF₂'s gap is 2 to 4 eV too narrow. Quantum ESPRESSO gives the bands and U. TRIQS gives the orbitals and lattice sums, and w2dynamics the Monte Carlo, which TRIQS repeats. Our own scripts run the loop, fit the self-energy, and derive gaps, masses and γ."}, "notes": ["Its times may leave out other runs that it had begun."], "structure": {"cell": {"a": 5.48, "b": 16.569, "c": 5.5}, "sites": [["Bi", "4a", 0.0228, 0.0768, 0], ["Bi", "4a", 0.0242, 0.5768, 0.4917], ["W", "4a", -0.0042, 0.7503, 0.0297], ["O", "4a", 0.0701, 0.1422, 0.6092], ["O", "4a", 0.0755, 0.643, 0.0977], ["O", "4a", 0.2149, 0.7694, 0.7952], ["O", "4a", 0.2283, 0.2688, 0.8498], ["O", "4a", 0.2356, 1.0003, 0.2863], ["O", "4a", 0.2352, 0.5005, 0.7766]], "relaxed_in": "r²SCAN", "starting_structure": "a measured one from the Crystallography Open Database"}, "notes_on_the_results": {"notes": ["In PBEsol without spin, the d shell of W has under 0.25 states in the nearest 1.5 eV of the filled bands or of the empty ones. That is this method's cut-off, so it finds no open shell to correlate."]}, "run_times": {"this_calculation": ["Quantum ESPRESSO, PBEsol ground state with its orbital projections (36 atoms): 2.4 min on 16 vCPUs (Intel Xeon)."]}}